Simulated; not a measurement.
{"formula": "TbMgSn", "space_group": "I4/mmm", "property": "electric field gradients and quadrupole couplings", "method": {"name": "r²SCAN", "program": "our DFT code", "known_error": "In our tests on 74 crystals, 83 quadrupole couplings of various elements lay typically 10% from the measured ones, and within 25% four times in five, though small ones can be far off."}, "notes": ["The gradients are for atoms at rest. Vzz is the tensor's principal value of largest size. A coupling is the size of eQVzz/h, for the isotope's tabulated quadrupole moment Q (Stone, IAEA, INDC(NDS)-0833, 2021).", "Spin–orbit coupling is left out, which can move the gradients at and beside Sn. In our tests it moved some heavy elements' by next to nothing, and Bi's in Bi₂Se₃ by over half.", "In our tests on five metals of lanthanides with 4f in the core, each relaxed in both codes, our DFT code's and VASP's gradients at atoms other than the lanthanide and Pt differed by up to a quarter, and small ones and their asymmetries by more.", "Any hyperfine field from the 4f moments of Tb is left out.", "The remaining notes are on the crystal's structure and ground state.", "Tb is calculated as trivalent, with its 4f electrons held in the core, so their moment and levels are left out. Its PAW file is pslibrary's, regenerated with an added f projector that was set by agreement with VASP.", "The ground state's values with spin–orbit coupling are our DFT code's without it, plus the changes that VASP finds in r²SCAN, since our DFT code can't add it with our PAW files that hold 4f electrons in the core."], "caution": "Some of these results are doubtful; see the notes after them.", "values": {"sites": {"Tb": {"Vzz_1e21_V_per_m2": null}, "Mg": {"Vzz_1e21_V_per_m2": 0.46, "asymmetry": 0.38, "Vzz_axis": "at right angles to c", "isotope": "25Mg", "quadrupole_coupling_size_MHz": 2.22, "highest_NQR_line_MHz": 0.649}, "Sn": {"Vzz_1e21_V_per_m2": 6.62, "asymmetry": 0.0}}}, "structure": {"cell": {"a": 4.398, "c": 15.897}, "sites": [["Tb", "4e", 0, 0, 0.166], ["Mg", "4c", 0, 0.5, 0], ["Sn", "4e", 0, 0, 0.3641]], "relaxed_in": "r²SCAN", "starting_structure": "a calculated one from the Materials Project"}, "ground_state": {"method": "r²SCAN", "program": "our DFT code", "energy_above_hull_meV_per_atom": 0, "magnetic_order_without_4f_moments": "none"}, "notes_on_the_results": {"notes": ["In 10²¹ V/m², Vzz comes out as +3.86 (asymmetry 0.00) at Tb. That isn't given as a value, since the 4f electrons are frozen as a round shell, which leaves out their own gradient.", "At Sn, a coarser mesh of k-points may change the gradient by up to a quarter, or by 0.04 × 10²¹ V/m² where it is small.", "The remaining notes are on the crystal's structure and ground state.", "Learned potentials relaxed some other structures of this formula and put them higher, and DFT didn't calculate them, so one may still be lower."]}, "run_times": {"this_property": ["Our DFT code, r²SCAN single point with electric field gradients (6 atoms, 2,700 k-points): 9 s on 16 vCPUs (AMD EPYC).", "Our DFT code, r²SCAN single point with electric field gradients (6 atoms, 1,200 k-points): 15 s on 4 vCPUs (AMD EPYC).", "Together these used 3.4 vCPU-minutes."]}}